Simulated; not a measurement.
{"formula": "Fe(SeO4)F", "space_group": "C2/c", "property": "orbital make-up of the electronic states", "method": {"name": "r²SCAN+U (U = 2.5 eV on Fe), with Löwdin's projections of the states", "program": "our DFT code", "known_error": "In our tests on eleven compounds of Cr to Ni, VASP's U, which acts on other orbitals than our DFT code's, gave the d states 1 to 9 points more of the valence edge, in one made the lowest empty state another band's, and moved the d states' centre up by up to 0.4 eV and the anion's p down by up to 0.6 in the five where those were compared, while another choice of orbitals often changes a share by 10 to 60% of itself."}, "notes": ["Our DFT code projects the states on free atoms' orbitals, made orthogonal by Löwdin's method, and our own script averages over energy, so counts and shares are approximate.", "A shell's centre is the mean energy of the middle 80% of its filled states, over all its element's atoms, and its marks are the means around their 10% and 90% points. Its count includes its share of the bonds, so a formally empty shell has one too.", "What a shell has below the lowest energy that is counted, as in the 2s bands of N, O and F, is left out, so its count can be short.", "Energies are from the valence-band top, and states are counted down to −12 eV. A shell may have gaps between its marks, so its centre is a mean and needn't be a level. Weight in a distant band can pull a mark far out, and the centre too.", "The U lowers the filled states of the shell that it acts on and raises the empty ones, so these figures depend on its size.", "The shares of the highest filled and the lowest empty state are means over any states that are degenerate with them. Those within 0.3 eV can differ, since a flatter band nearby can outweigh that state.", "The rest of the states lies in shells that aren't named, such as most elements' outer s, or in no orbital, as between the atoms. Most metals' empty p shells aren't projected on, so their neighbours' counts and shares take in part of that weight.", "These states are calculated without spin–orbit coupling, which would split Se 4p.", "The remaining notes are on the crystal's structure and ground state.", "In our tests on oxides, the gap in r²SCAN with a U missed measured ones by 0.5 eV on average, and was about as often too wide as too narrow.", "r²SCAN+U can choose the wrong magnetic order, or give one to a crystal that really has none."], "structure": {"cell": {"a": 7.587, "b": 7.308, "c": 7.513, "beta": 120.13}, "sites": [["Fe", "4a", 0, 0, 0], ["Se", "4e", 0, 0.3881, 0.25], ["O", "8f", 0.0185, 0.2639, 0.4416], ["O", "8f", 0.1975, 0.4757, 0.8385], ["F", "4e", 0, 0.9303, 0.25]], "relaxed_in": "r²SCAN+U (U = 2.5 eV on Fe)", "starting_structure": "a calculated one, made by putting other elements into a structure from the Materials Project or the Crystallography Open Database and relaxing it with the learned potential PET-OMat"}, "values": {"filled_shells": {"Fe 3d": {"electrons_per_atom": 5.6, "centre_eV": -5.59, "lower_mark_eV": -7.2, "upper_mark_eV": -1.8}, "Se 4p": {"electrons_per_atom": 1.4, "centre_eV": -5.45, "lower_mark_eV": -6.9, "upper_mark_eV": -2.6}, "O 2p": {"electrons_per_atom": 4.9, "centre_eV": -2.31, "lower_mark_eV": -6.6, "upper_mark_eV": -0.4}, "F 2p": {"electrons_per_atom": 5.7, "centre_eV": -2.95, "lower_mark_eV": -5.6, "upper_mark_eV": -1.4}}, "shares_within_0.3_eV_of_the_valence_band_top_percent": {"O 2p": 88, "Fe 3d": 7, "F 2p": 2, "the rest": 2}, "shares_within_0.3_eV_of_the_conduction_band_bottom_percent": {"Fe 3d": 89, "O 2p": 6, "F 2p": 2, "Se 4p": 1, "the rest": 2}, "shares_of_the_highest_filled_state_percent": {"O 2p": 86, "Fe 3d": 11, "F 2p": 1, "the rest": 2}, "shares_of_the_lowest_empty_state_percent": {"Fe 3d": 87, "O 2p": 5, "Se 4p": 1, "F 2p": 1, "the rest": 6}}, "ground_state": {"method": "r²SCAN+U", "program": "our DFT code", "energy_above_hull_meV_per_atom": 0, "magnetic_order": "antiferromagnetic"}, "run_times": {"this_property": ["Our DFT code, r²SCAN+U single point with density of states (28 atoms, 4×4×4 k-mesh, 648-point k-mesh for the density of states, spin-polarised): 1.8 min on 16 vCPUs (AMD EPYC)."]}}